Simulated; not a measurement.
{"formula": "Bi2O2(TeO3)", "space_group": "Aem2", "property": "band gap under pressure", "method": {"name": "r²SCAN+rVV10, from cells of slightly less and more volume with the shape and atoms relaxed, at 0 K", "program": "dft", "known_error": "In our tests of r²SCAN on nine mostly stiff crystals without moments, the gap's dE/d ln V was on average 1.0 eV from the measured one and its dE/dP 7 meV per GPa, though a soft crystal's error per GPa can be many times that."}, "notes": ["Its molecules, chains or layers are only weakly bound to one another, so the modulus, and any slope per GPa, is rough.", "The slopes leave out spin–orbit coupling, which can change them.", "The remaining notes are on the crystal's structure and ground state.", "Without spin–orbit coupling, a wide gap in r²SCAN+rVV10 of an oxide of Bi is typically within about 10% of the measured edge of absorption."], "structure": {"cell": {"a": 11.541, "b": 16.442, "c": 5.497}, "sites": [["Bi", "4c", 0.1208, 0.25, 0], ["Bi", "4c", 0.3763, 0.25, 0.4821], ["Bi", "8d", 0.1088, 0.085, 0.4682], ["Te", "8d", 0.3685, 0.0797, 0.9602], ["O", "4a", 0, 0, 0.2671], ["O", "4c", 0.2095, 0.25, 0.3492], ["O", "8d", 0.0186, 0.1606, 0.1884], ["O", "8d", 0.2349, 0.0454, 0.1214], ["O", "8d", 0.2965, 0.1593, 0.7682], ["O", "8d", 0.4336, 0.1449, 0.2061]], "relaxed_in": "r²SCAN+rVV10", "starting_structure": "a measured one from the Crystallography Open Database"}, "values": {"gap_slope_with_pressure_meV_per_GPa": -133, "gap_slope_with_log_volume_eV": 7.18, "least_direct_gap_slope_with_log_volume_eV": 7.18, "hydrostatic_bulk_modulus_GPa": 54.0}, "ground_state": {"method": "r²SCAN+rVV10", "program": "dft", "energy_above_hull_meV_per_atom": 0, "band_gap_eV": 2.48, "band_gap_with_spin_orbit_eV": 2.41, "magnetic_order": "none"}, "notes_on_the_results": {"notes": ["With 2% less and more volume (steps of 0.02 in ln V), and the shape and atoms relaxed, the pressure changes by +1.16 and −1.00 GPa, which is a bulk modulus of 54.0 GPa. Each 1% of volume changes a by 0.42%, b by 0.32% and c by 0.26%.", "The r²SCAN+rVV10 gap changes by −146 meV when squeezed and by +141 meV when stretched, so dE/d ln V is 7.18 eV and dE/dP is −132.8 meV per GPa.", "The gap stays direct, so the least direct gap has nearly the same slope."]}, "run_times": {"this_property": ["r²SCAN+rVV10 relaxation in a fixed cell, 6 runs (32 atoms, 96 k-points): from 35 s (1 step) to 7.4 min (10 steps) on 16 vCPUs, summing to 21 min.", "r²SCAN+rVV10 single point with band energies, 3 runs (32 atoms, bands at 21 k-points): from 43 s to 62 s (both of those: 24 k-points) on 16 vCPUs, summing to 2.6 min.", "Together these used 6.2 vCPU-hours."]}}